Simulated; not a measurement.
{"formula": "MgNiRhGe", "space_group": "F-43m", "property": "Bader charges", "method": {"name": "r²SCAN, with Bader's analysis of the density", "program": "our DFT code", "known_error": "In our tests on over 100 crystals, our DFT code's and VASP's mean charges of an element differed by 0.01 e in the median, and by about 0.3 e at most, in perchlorates, where our DFT code's match a calculation with all the electrons."}, "notes": ["A Bader charge is not an oxidation state: in a salt it's usually smaller, and in an alloy it also counts how the atoms share the space.", "Our own script averages the atoms' charges, and gives any maximum of the density on a bond between two like atoms of a non-metal or metalloid to those atoms.", "Electrons between the atoms, as in an electride, count as an atom's unless the density has a maximum there."], "values": {"mean_charges_e": {"Mg": 1.61, "Ni": -0.4, "Rh": -1.14, "Ge": -0.07}, "mean_basin_volumes_Å3": {"Mg": 4.8, "Ni": 13.9, "Rh": 19.4, "Ge": 15.1}}, "structure": {"cell": {"a": 5.972}, "sites": [["Mg", "4a", 0, 0, 0], ["Ni", "4c", 0.25, 0.25, 0.25], ["Rh", "4d", 0.75, 0.75, 0.75], ["Ge", "4b", 0.5, 0.5, 0.5]], "relaxed_in": "r²SCAN", "starting_structure": "a calculated one from the Open Quantum Materials Database"}, "ground_state": {"method": "r²SCAN", "program": "our DFT code", "energy_above_hull_meV_per_atom": 127, "magnetic_order": "none"}, "run_times": {"this_property": ["Our DFT code, r²SCAN single point with Bader charges (4 atoms, 16×16×16 k-mesh): 25 s on 4 vCPUs (Intel Xeon)."]}}